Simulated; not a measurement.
{"formula": "Ga2O3", "space_group": "R-3c", "property": "a dopant's or impurity's charge states, levels and formation energy", "of": {"defect": "interstitial As"}, "series": ["Guests between the atoms in Ga2O3 (R-3c)", "As between the atoms in different crystals"], "results": {"r²SCAN": {"method": {"name": "r²SCAN supercell at one k-point, searched from several starting structures in PBEsol, corrected for its size, and set against HSE06's band edges, with the energies of the states that are stable or nearly so from a larger supercell of 190 atoms", "program": "VASP 6.6.1 for the supercells and the alignment of the band edges, and our DFT code for the host's permittivities, gap in HSE06 and competing phases, with our own scripts for the search, the relaxations and the size correction", "known_error": "As it's run here, against 10 measured levels of interstitials (all in Si or Ge), this method was 0.08 eV off on average, or 7% of the gap (18% at worst), where guessing mid-gap is 27% off. Any that it didn't find in the gap (2) count as at its edge. That passed our mark. The tests of the method as it's run here weren't blind: the calculation, and our rules for which values count, were refined after results on those cases had been seen, though nothing was fitted to them. Formation energies were checked only for 8 interstitial 3d metals in Si, and were 0.43 eV (16%) from measured ones on average, and mostly too low.", "formation_energies": "They are VASP's, all lowered by 0.24 eV, which is our DFT code's difference from it on single points at a charge of +3, each with its own elements. That is because VASP's PAW files here are lighter."}, "values": {"host_band_gap_in_HSE06_eV": 4.64, "stable_charges": [5, 3, 1, 0], "transition_levels": [{"charges": "+5/+3", "above_valence_band_eV": 2.15, "below_conduction_band_eV": 2.49}, {"charges": "+3/+1", "above_valence_band_eV": 3.51, "below_conduction_band_eV": 1.12}, {"charges": "+1/0", "rests_on": "a hydrogen-like model with r²SCAN's band mass", "above_valence_band_eV": 4.62, "below_conduction_band_eV": 0.02, "kind": "shallow donor"}], "formation_energy_with_fermi_level_at_valence_band_top_eV": {"+5": -8.11, "+4": -5.52, "+3": -3.81, "+2": 0.36, "+1": 3.22, "0": 7.84, "-1": 12.99}, "formation_energy_with_fermi_level_in_mid_gap_eV": 3.15, "growth_for_these_energies": {"favours_the_defect": "most", "chemical_potentials_from_elements_at_0_K_eV": {"As": 0.0}, "in_equilibrium_with": ["elemental As"]}, "capture_of_a_carrier": {"charge_before": 4, "captures": "hole", "zero_phonon_line_eV": 2.58, "relaxation_energy_eV": 2.21, "mean_phonon_energy_meV": null, "huang_rhys_factor": null, "classical_barrier_to_nonradiative_capture_eV": null, "emission_peak_if_radiative_eV": null, "emission_width_at_300_K_eV": null}}, "bader_charges": {"method": "Bader's partition of r²SCAN's density in our DFT code, on VASP's structures and spins, in units of e. They are usually much smaller than formal charges.", "by_the_cell's_charge": {"+5": {"guest": 2.86, "nearest_neighbours": [{"element": "O", "count": 6, "mean_charge": -1.27, "in_the_perfect_crystal": -1.34}]}, "+3": {"guest": 1.83, "nearest_neighbours": [{"element": "O", "count": 3, "mean_charge": -1.27, "in_the_perfect_crystal": -1.34}]}, "+1": {"guest": 0.95, "nearest_neighbours": [{"element": "Ga", "count": 2, "mean_charge": 1.75, "in_the_perfect_crystal": 2.01}, {"element": "O", "count": 3, "mean_charge": -1.29, "in_the_perfect_crystal": -1.34}]}}}, "second_code": {"method": "Our DFT code repeated the stable states in r²SCAN as single points on VASP's structures and spins, with its own PAW files and its own energies of the elements. It then searched each for a lower electronic state, with the spin free and the atoms held. The structures, the band edges, any change in a larger supercell and any hydrogen-like estimate are taken from the first calculation, so those aren't checked.", "levels_above_valence_band": {"(+5/+3)": {"VASP_eV": 2.15, "dft_eV": 2.18, "difference_as_percent_of_the_gap": 0.7}, "(+3/+1)": {"VASP_eV": 3.51, "dft_eV": 3.51, "difference_as_percent_of_the_gap": 0.0}}, "formation_energy_from_the_elements_in_mid_gap": {"VASP_eV": 3.39, "dft_eV": 3.15, "difference_as_percent": -7.0}, "search_by_charge": {"+5": "It found no state more than 0.05 eV lower.", "+3": "It found no state more than 0.05 eV lower.", "+1": "It found no state more than 0.05 eV lower."}}, "g0w0": {"method": "Our DFT code ran G₀W₀ from r²SCAN, without spin–orbit coupling, on the host's own cell, with a k-mesh of 3×3×3, and on the defect's closed shells, with the supercell's 80 sites and one k-point. A closed shell's quasiparticle gives the level with the atoms held, and our own code corrects that for the cell's size, taking its charge as a point. VASP's energy of the relaxation that follows is added where an electron leaves, and subtracted where one arrives. A level that takes several electrons at once is the mean of its steps. These levels weren't converged in the cell's size or checked against measurements, and a d or f level can depend strongly on the functional from which G₀W₀ starts.", "host's_gap_eV": 5.32, "levels": {"(+5/+3)": {"r²SCAN's_level_as_percent_of_HSE06's_gap": 46, "G₀W₀'s_level_above_its_valence_band_eV": 2.37, "as_percent_of_its_gap": 45, "steps": [{"from_charge": 5, "to_charge": 4, "G₀W₀'s_level_with_the_atoms_held_eV": 4.43, "r²SCAN's_relaxation_energy_in_the_first_supercell_eV": 1.72, "change_in_a_larger_supercell_eV": 0.29}, {"from_charge": 3, "to_charge": 4, "G₀W₀'s_level_with_the_atoms_held_eV": 0.75, "r²SCAN's_relaxation_energy_in_the_first_supercell_eV": 1.09, "change_in_a_larger_supercell_eV": -0.1}]}}}}, "HSE06": {"method": {"name": "HSE06 supercell at one k-point, with the atoms relaxed from where r²SCAN left them after a search in PBEsol, and corrected for its size, with r²SCAN's changes of energy in a larger supercell of 190 atoms", "program": "Our DFT code, after the semilocal runs in VASP 6.6.1, with our own scripts for the search, the relaxations and the size correction", "known_error": "As it's run here, against 9 measured levels of interstitials (all in Si or Ge), this method was 0.13 eV off on average, or 12% of the gap (28% at worst), where guessing mid-gap is 26% off. Any that it didn't find in the gap (2) count as at its edge. That missed our pass mark, since it lacked over a fifth of the levels. It gave no value for 1 more. The tests of the method as it's run here weren't blind: the calculation, and our rules for which values count, were refined after results on those cases had been seen, though nothing was fitted to them."}, "values": {"host_band_gap_eV": 4.64, "stable_charges": [5, 3, 1, 0], "transition_levels": [{"charges": "+5/+3", "above_valence_band_eV": 2.22, "below_conduction_band_eV": 2.42}, {"charges": "+3/+1", "above_valence_band_eV": 3.53, "below_conduction_band_eV": 1.1}, {"charges": "+1/0", "rests_on": "a hydrogen-like model with r²SCAN's band mass", "above_valence_band_eV": 4.62, "below_conduction_band_eV": 0.02, "kind": "shallow donor"}]}}, "DD-RSH-CAM": {"method": {"name": "DD-RSH-CAM supercell at one k-point, with the atoms relaxed from where r²SCAN left them after a search in PBEsol, and corrected for its size, with r²SCAN's changes of energy in a larger supercell of 190 atoms", "program": "Our DFT code, after the semilocal runs in VASP 6.6.1, with our own scripts for the search, the relaxations and the size correction", "known_error": "As it's run here, against 9 measured levels of interstitials (all in Si or Ge), this method was 0.23 eV off on average, or 20% of the gap (54% at worst), and mostly too high, where guessing mid-gap is 26% off. Any that it didn't find in the gap (2) count as at its edge. That missed our pass mark, since it lacked over a fifth of the levels. It gave no value for 1 more. The tests of the method as it's run here weren't blind: the calculation, and our rules for which values count, were refined after results on those cases had been seen, though nothing was fitted to them."}, "values": {"host_band_gap_eV": 5.89, "stable_charges": [5, 3, 1, -1], "further_charges_may_be_stable": true, "transition_levels": [{"charges": "+5/+3", "above_valence_band_eV": 3.09, "below_conduction_band_eV": 2.8}, {"charges": "+3/+1", "above_valence_band_eV": 4.44, "below_conduction_band_eV": 1.45}, {"charges": "+1/-1", "above_valence_band_eV": 5.83, "below_conduction_band_eV": 0.06}]}}}, "agreement": "The functionals r²SCAN, HSE06 and DD-RSH-CAM agree that this defect can turn positive (a donor level), but not on whether it can also turn negative (an acceptor level): in r²SCAN and HSE06 it is stable at a charge of +5, +3, +1 and 0; in DD-RSH-CAM at +5, +3, +1 and −1. A level counts here however deep it is, and needn't dope the crystal. Further charges may be stable in DD-RSH-CAM. Of the levels that can be compared, (+5/+3) differs most: r²SCAN, HSE06 and DD-RSH-CAM put it 46%, 48% and 52% of the way up their gaps, and differ by 6% of the gap. These results aren't independent: the hybrids start from r²SCAN's structures and spins, or from each other's, and try no other charge, and r²SCAN takes HSE06's band edges.", "formation_energy_from_the_elements_in_mid_gap": {"about": "The guest comes from its element at 0 K, and any atom that it replaces returns to its own, so no compound limits their chemical potentials. The Fermi level is in the middle of HSE06's gap, and each method has its own lowest charge there. The elements have r²SCAN's structures and magnetic orders in each method, but for weak moments and moves worth under 0.05 eV, and any change that r²SCAN found in a larger supercell is added in each. Unless it's noted otherwise, the r²SCAN and rev-vdW-DF2 values are VASP's, shifted by our DFT code's difference from it on single points in r²SCAN. The HSE06 value comes from the same code and supercells as its levels, with no dispersion forces. The rev-vdW-DF2 value comes from single points in VASP on r²SCAN's structures and spins, at each charge within 0.5 eV of the lowest in r²SCAN. HSE06's and rev-vdW-DF2's formation energies haven't been checked against measurements. The shift of VASP's values is 0.24 eV downwards.", "r²SCAN": {"program": "VASP, shifted towards our DFT code", "charge": 3, "energy_eV": 3.15}, "HSE06": {"program": "our DFT code", "charge": 3, "energy_eV": 2.99, "by_charge_with_fermi_level_at_valence_band_top_eV": {"+5": -8.4, "+3": -3.97, "+1": 3.1}}, "rev-vdW-DF2": {"program": "VASP, shifted towards our DFT code", "charge": 3, "energy_eV": 3.11}, "agreement": {"on_the_sign": "they agree", "spread_eV": 0.16, "spread_as_percent_of_the_mean_size": 5}}, "explaining_quantities": {"about": "These are for the first supercell, and the charges that came out stable, except those whose energy is only an estimate. Each functional relaxes from the last one's structure, and stops once it's predicted to gain under 8 meV more (16 in r²SCAN, after its first step), so distances may be a few hundredths of an Å off its own minimum, or still the last one's. One k-point can split bonds that should be equal, by as much as 6% for a soft centre in a narrow gap, and so a splitting of that size doesn't show a real distortion. A guest's move off its site may be false too. Orbitals are Kohn–Sham ones at the supercell's one k-point, which misses the band edges, and count from that functional's own valence-band top with no correction for the cell's charge, so they aren't transition levels. The nearest atoms needn't all be bonded.", "host_band_edges_on_r²SCAN's_structure_with_the_mean_potentials_aligned": {"r²SCAN": {"valence_band_top_eV": 0.0, "conduction_band_bottom_eV": 3.54}, "HSE06": {"valence_band_top_eV": -0.8, "conduction_band_bottom_eV": 3.83}}, "host_static_permittivity_in_r²SCAN_principal_values": [12.3, 12.3, 18.1], "r²SCAN": {"moments_and_shares": "within VASP's atomic spheres", "by_charge": {"+5": {"nearest_atoms_Å": {"O": [1.78, 1.8, 1.85, 1.87, 1.9, 2.01]}, "largest_move_of_a_host_atom_Å": 2.89, "the_cell's_moment_μB": 0, "highest_filled_orbital": {"eV": -0.24, "percent_on_the_guest": 0}, "lowest_empty_orbital": {"eV": 3.86, "percent_on_the_guest": 20}}, "+3": {"nearest_atoms_Å": {"O": [1.78, 1.78, 1.78], "Ga": [2.42]}, "largest_move_of_a_host_atom_Å": 1.56, "the_cell's_moment_μB": 0, "highest_filled_orbital": {"eV": 1.49, "percent_on_the_guest": 28}, "lowest_empty_orbital": {"eV": 4.61, "percent_on_the_guest": 1}}, "+1": {"nearest_atoms_Å": {"O": [1.9, 1.9, 1.91], "Ga": [2.26, 2.27]}, "largest_move_of_a_host_atom_Å": 0.85, "the_cell's_moment_μB": 0, "highest_filled_orbital": {"eV": 1.9, "percent_on_the_guest": 25}, "lowest_empty_orbital": {"eV": 4.79, "percent_on_the_guest": 1}}}}, "HSE06": {"moments_and_shares": "Hirshfeld's and Voronoi's, in our DFT code", "by_charge": {"+5": {"nearest_atoms_Å": {"O": [1.77, 1.79, 1.84, 1.86, 1.89, 1.99]}, "largest_move_of_a_host_atom_Å": 2.89, "the_cell's_moment_μB": 0, "highest_filled_orbital": {"eV": -0.24, "percent_on_the_guest": 0}, "lowest_empty_orbital": {"eV": 5.19, "percent_on_the_guest": 10}}, "+3": {"nearest_atoms_Å": {"O": [1.76, 1.76, 1.76], "Ga": [2.42]}, "largest_move_of_a_host_atom_Å": 1.56, "the_cell's_moment_μB": 0, "highest_filled_orbital": {"eV": 1.75, "percent_on_the_guest": 29}, "lowest_empty_orbital": {"eV": 5.75, "percent_on_the_guest": 1}}, "+1": {"nearest_atoms_Å": {"O": [1.89, 1.89, 1.9], "Ga": [2.26, 2.28]}, "largest_move_of_a_host_atom_Å": 0.86, "the_cell's_moment_μB": 0, "highest_filled_orbital": {"eV": 2.12, "percent_on_the_guest": 27}, "lowest_empty_orbital": {"eV": 5.93, "percent_on_the_guest": 1}}}}, "DD-RSH-CAM": {"moments_and_shares": "Hirshfeld's and Voronoi's, in our DFT code", "by_charge": {"+5": {"nearest_atoms_Å": {"O": [1.77, 1.79, 1.83, 1.85, 1.88, 1.98]}, "largest_move_of_a_host_atom_Å": 2.88, "the_cell's_moment_μB": 0, "highest_filled_orbital": {"eV": -0.26, "percent_on_the_guest": 0}, "lowest_empty_orbital": {"eV": 6.58, "percent_on_the_guest": 7}}, "+3": {"nearest_atoms_Å": {"O": [1.75, 1.75, 1.75], "Ga": [2.41]}, "largest_move_of_a_host_atom_Å": 1.56, "the_cell's_moment_μB": 0, "highest_filled_orbital": {"eV": 2.03, "percent_on_the_guest": 31}, "lowest_empty_orbital": {"eV": 7.08, "percent_on_the_guest": 1}}, "+1": {"nearest_atoms_Å": {"O": [1.89, 1.89, 1.89], "Ga": [2.27, 2.27]}, "largest_move_of_a_host_atom_Å": 0.86, "the_cell's_moment_μB": 0, "highest_filled_orbital": {"eV": 2.35, "percent_on_the_guest": 30}, "lowest_empty_orbital": {"eV": 7.25, "percent_on_the_guest": 1}}, "-1": {"nearest_atoms_Å": {"O": [1.73], "Ga": [2.23, 2.24, 2.26]}, "largest_move_of_a_host_atom_Å": 1.47, "the_cell's_moment_μB": 0, "highest_filled_orbital": {"eV": 2.68, "percent_on_the_guest": 29}, "lowest_empty_orbital": {"eV": 7.33, "percent_on_the_guest": 2}}}}}, "structure": {"host": {"relaxed_in": "r²SCAN", "relaxed_by": "our DFT code", "cell": {"a": 4.986, "c": 13.444}, "sites": [["Ga", "12c", 0, 0, 0.1446], ["O", "18e", 0.3036, 0, 0.25]], "starting_structure": "a measured one from the Crystallography Open Database"}, "defect_in_r²SCAN": {"supercell_vectors_Å": [[-4.986, -8.635, 0.0], [-9.971, 0.0, 0.0], [-4.986, -2.878, -8.962]], "the_16_nearest_atoms_from_the_guest_by_charge_Å": {"+5": [["O", 0.82, -1.33, 0.85], ["O", 0.67, 1.45, 0.84], ["O", -1.64, 0.04, 0.87], ["O", 1.38, 0.01, -1.26], ["O", -0.79, -1.2, -1.24], ["O", -0.84, 1.35, -1.24], ["Ga", -0.04, 0.03, -2.88], ["Ga", 2.49, -1.44, -0.48], ["Ga", -2.54, 1.47, -0.19], ["Ga", 0.02, 2.97, -0.51], ["Ga", -2.58, -1.52, -0.49], ["O", 3.16, -0.14, 0.94], ["Ga", 2.46, 1.42, 1.76], ["Ga", -0.07, -2.85, 1.75], ["O", -1.8, -2.7, 0.93], ["O", -1.69, 2.82, 0.95]], "+3": [["O", -1.62, 0.11, 0.74], ["O", 0.71, -1.45, 0.74], ["O", 0.9, 1.35, 0.74], ["Ga", 0.0, 0.0, -2.42], ["O", -1.03, 1.51, -1.78], ["O", 1.82, 0.13, -1.78], ["O", -0.79, -1.65, -1.79], ["Ga", -2.52, 1.48, -0.32], ["Ga", -0.02, -2.93, -0.32], ["Ga", 2.55, 1.45, -0.31], ["Ga", -0.01, 2.88, 1.45], ["Ga", 2.5, -1.43, 1.45], ["Ga", -2.49, -1.45, 1.45], ["Ga", 0.0, 0.0, 3.32], ["O", -1.01, -1.46, 2.86], ["O", 1.77, -0.15, 2.86]], "+1": [["O", -1.9, -0.01, -0.01], ["O", 0.94, -1.65, 0.01], ["O", 0.95, 1.65, -0.01], ["Ga", 0.0, 0.0, 2.26], ["Ga", 0.0, 0.0, -2.27], ["O", -0.79, 1.66, 2.34], ["O", -1.05, -1.51, 2.34], ["O", 1.83, -0.15, 2.34], ["O", -1.05, 1.51, -2.34], ["O", 1.83, 0.15, -2.34], ["O", -0.79, -1.67, -2.35], ["Ga", 0.0, 2.98, 0.87], ["Ga", -2.58, 1.49, -0.88], ["Ga", 2.58, -1.49, 0.87], ["Ga", -2.58, -1.49, 0.87], ["Ga", 2.58, 1.49, -0.88]]}}}, "notes": {"on all the methods": ["Charges from +5 to −3 were calculated, in a supercell of 80 atoms whose images lie 10.0 Å apart. There, at one mean-value k-point, away from Γ, VASP relaxed 104 defect structures with PBEsol, and then, with r²SCAN, the best at each charge that the defect held. A relaxation stops, often at its first step in the second functional, once it is predicted to gain under 4 meV more in the first or 8 meV in the second (16 after its first step), and that gain is counted. One that runs out of steps may have up to 50 meV left. The size correction (after Kumagai and Oba) uses a static permittivity of 12.3 to 18.1 by axis. Of the structures in PBEsol, 48 began from random places, at charges of +5, +4, +3 and +1. Where PBEsol left other forms near the best there, the lowest few were relaxed in r²SCAN too. Last, 15 in PBEsol began from the best structure of a nearby charge. That stage, with its finds carried to nearby charges, lowered the first supercell's own state by 0.36 eV at +5. Since the first supercell's size can decide between close structures, one more of them, at a charge of +3, was relaxed in r²SCAN in a larger one too. No clearly lower state came of that.", "Only its likeliest places and some random ones were calculated, so a lower one may have been missed.", "A guest that takes a host atom's site, and leaves that atom between the others, can count as this defect too, but the search often misses such forms. The values aren't compared with those of the two as separate defects, which may cost less.", "At a charge of +5 it has in effect taken one Ga's site in the first supercell, so the atom without a site is the host's.", "Only the nearest neighbours are listed, so longer bonds may be left out.", "Every value leaves out spin–orbit coupling, which in r²SCAN hardly changes the host's gap.", "The host was relaxed with its symmetry kept. On a coarser k-mesh that both codes took, VASP's gap with the supercell's PAW files differs from our DFT code's in HSE06 by −0.019 eV (−0.4%), and in DD-RSH-CAM by −0.041 eV (−0.7%). The conduction-band bottom is set by our DFT code's gap, so depths below it from VASP's cells would change by as much against VASP's own.", "DD-RSH-CAM's share of exact exchange comes from the electronic permittivity in r²SCAN, and wasn't made self-consistent. Fitted to the screening in the random-phase approximation on r²SCAN's bands, its inverse range is 1.53 Å⁻¹.", "The search can still miss a lower structure. In 91 settled defects of a random sample, twelve further random starting structures at each charge that they held lowered the least energy at some Fermi level by over 0.1 eV in 11, in r²SCAN's first supercell. The median of those falls was 0.4 eV (17% of the gap), and the largest 1.9 eV. Counting unstable charges too, 27 of 424 states fell by over 0.1 eV. This record's values include no such further random structures.", "At a charge of +5, the stage with random starts replaced the search's earlier state, for a gain of under 0.5 eV. That earlier state didn't go on to any larger supercell or hybrid, where it could be the lower. ", "To scale any error here, 0.1 eV is 2.2% of this crystal's gap in HSE06. The tests and other runs of ours that the methods' notes cite mostly used earlier builds of the programs."], "on r²SCAN": ["Aligned by the mean electrostatic potential, HSE06's valence-band top lies 0.80 eV below r²SCAN's, and its conduction-band bottom 0.29 eV above r²SCAN's, whose gap is 3.54 eV with the supercell's settings. Unless it is said below, a deep level stays put while those edges move, so its depth changes by that edge's shift.", "With r²SCAN, VASP also relaxed the states that are stable or nearly so in a larger supercell, of 190 atoms whose images lie 13.3 Å apart, and corrected them likewise. That changed their energies by −0.28 eV at +5, +0.01 eV at +4, −0.09 eV at +3, −0.11 eV at +2 and −0.18 eV at +1. The results include those changes, while the structures are the first cell's. Any other charge takes the change of the nearest one that was repeated. Counting from the valence-band top, the first cell alone gave (+5/+3) at 2.05 eV; (+3/+1) at 3.56 eV; (+1/0) shallow, about 0.018 eV from the conduction-band bottom by a hydrogen-like model.", "The level (+5/+3) takes more than one electron at once (negative U), and there the charge +4 lies 0.44 eV higher. The level (+3/+1) takes more than one electron at once (negative U), and there the charge +2 lies 0.66 eV higher. The level (+1/0) is shallow: no deeper state of its electron was found by a search that began in PBEsol, and a hydrogen-like model with a calculated band mass of 0.26 free-electron masses binds it by roughly 0.018 eV. No negative state was found to be stable in the gap (though the crossing (+1/−1) lies only 0.25 eV inside the conduction band).", "At a charge of +1, it has 3 O at 1.90 Å and 2 Ga at 2.26 Å, and 2 Ga atoms have moved 0.8 Å away from it. At a charge of +3, it has 3 O at 1.78 Å, and 2 Ga atoms have moved 1.3 to 1.6 Å away from it. At a charge of +5, it has 6 O at 1.78 to 2.01 Å, and one Ga atom has moved 2.9 Å away from it.", "At a charge of −1 it or the atoms near it can rearrange, but the best such structure that was found misses being stable by 0.51 eV where it comes nearest: it has 1 O at 1.77 Å, and one O atom has moved 1.6 Å away from it.", "At a charge of +4 the defect can capture a hole from the valence-band top, which frees 2.58 eV. The atoms then rearrange, by 32.3 amu^½ Å in mass-weighted distance, and give 2.21 eV to phonons, so the emission peaks at 0.37 eV. That relaxation includes its change of +0.35 eV from the first supercell to the larger one in r²SCAN, since that cell changed the two charges' energies unequally. Of the first supercell's 1.86 eV, 0.09 eV is the correction for the cell's size, mostly for the ions' polarisation beyond it. The motion and its forces are only those within the cell. An atom moves by 1.5 Å or more, even to the nearest copy of the final structure. Any error in HSE06's gap passes into these energies. So this capture's relaxation probably includes a step from one well to another, which one pair of parabolas doesn't describe, and no phonon energy, Huang–Rhys factor, barrier or width is given. This capture is at the level (+5/+4), 2.58 eV above the valence-band top and 2.05 eV below the conduction-band bottom. That isn't among the levels above, since the state at a charge of +4 misses being stable by 0.44 eV where it comes nearest. In that state, with one unpaired electron and 33% of the atoms' spin on one As, it has 3 O at 1.74 Å, and 2 Ga atoms have moved 1.4 to 1.7 Å away from it. By these energies so much of what the capture frees goes to phonons that it would hardly give light, so its peak is only for information. The hole is taken from its band's edge, though by this method it first traps itself in this crystal, by 0.56 eV, which would lower the zero-phonon line by as much. In our tests of an earlier version of this method in GaN, emission peaks were 0.15 to 0.9 eV too low, or 4 to 26% of its gap.", "At a charge of +5 the correction for the cell's size is 4.6 eV. It takes the charge as a point, and hasn't been tested here at so high a charge, so what rests on that state is less sure than usual.", "With the Fermi level at the valence-band top, the formation energy is 18.71 eV at a charge of −2 and 23.28 eV at −3. By these runs those charges are never stable, and in a larger cell the defect may not keep them.", "With the Fermi level less than 1.62 eV above the valence-band top its energy is below zero, so it would form until it had pushed the Fermi level back.", "The size correction reaches 4.6 eV in the first supercell, so the energy at a charge of +5, +4 and +3 is less sure. HSE06 often makes so wide a gap too narrow, by a few tenths of an eV or, in the widest, by over 2 eV, so levels may lie further from one edge or both than is given, and one just inside the true gap may be missed. The edges' error also passes into the formation energies of charged states, and of those with a shallow or localised carrier.", "The chemical potentials rest on energies at 0 K in r²SCAN, by our DFT code, of the elements, the host and any competing phases, each relaxed within its symmetry and searched for lower magnetic states in small cells. Those phases were picked from lists of known and predicted crystals by earlier calculations and learned potentials' estimates, so one may have been missed. Unmeasured cells that seem to be only the host with a little of the guest weren't counted."], "on HSE06": ["Our DFT code then relaxed the perfect cell and ten of the defect's structures in HSE06, on the same lattice. The perfect cell's atoms hardly moved. The valence-band top and the gap of 4.64 eV are HSE06's by our DFT code for the crystal's own cell, whose atoms were relaxed likewise, but on a k-mesh and with its symmetry kept. That hardly changed the gap.", "At each structure's end our DFT code searched for a lower electronic state, with the net spin free. The atoms were held in that search, so it can miss a state that is lower only once they have moved. For the states that count it found none more than 0.03 eV lower.", "With r²SCAN, VASP also relaxed the states that are stable or nearly so in a larger supercell, of 190 atoms whose images lie 13.3 Å apart, and corrected them likewise. That changed their energies by −0.28 eV at +5, +0.01 eV at +4, −0.09 eV at +3, −0.11 eV at +2 and −0.18 eV at +1. HSE06 wasn't run in that cell, and its energies at those charges are given the same changes. Any other charge takes the change of the nearest one that was repeated.", "As the Fermi level rises through the gap, the defect's charge goes from +5 to +3, then +1, then 0. (+5/+3) lies 2.22 eV above the valence-band top and 2.42 eV below the conduction-band bottom. It takes more than one electron at once (negative U), and there the charge +4 lies 0.56 eV higher. (+3/+1) lies 3.53 eV above the valence-band top and 1.10 eV below the conduction-band bottom. It takes more than one electron at once (negative U), and there the charge +2 lies 0.78 eV higher. (+1/0) is shallow: no deeper state of its electron was found, and a hydrogen-like model with a calculated band mass of 0.26 free-electron masses binds it by roughly 0.018 eV. No negative state was found to be stable in the gap (though the crossing (+1/−1) lies only 0.25 eV inside the conduction band).", "Counting from the valence-band top, the study from r²SCAN's energies, in the same gap, has (+5/+3) at 2.15 eV; (+3/+1) at 3.51 eV; (+1/0) shallow, about 0.018 eV from the conduction-band bottom by a hydrogen-like model.", "At a charge of +1, it has 3 O at 1.89 Å and 2 Ga at 2.26 to 2.28 Å, and 2 Ga atoms have moved 0.9 Å away from it. At a charge of +3, it has 3 O at 1.76 Å, and 2 Ga atoms have moved 1.4 to 1.6 Å away from it. At a charge of +5, it has 6 O at 1.77 to 1.99 Å, and one Ga atom has moved 2.9 Å away from it.", "At a charge of −1 it can rearrange, but the best such structure that was found misses being stable by 0.51 eV where it comes nearest: it has 1 O at 1.75 Å, and one O atom has moved 1.5 Å away from it.", "The defect's own relaxation in HSE06 gained 0.03 eV at +5, 0.02 eV at +4, 0.03 eV at +3, 0.03 eV at +2, 0.02 eV at +1, 0.03 eV at 0, 0.10 eV at −1, 0.05 eV at −2 and 0.05 eV at −3.", "At a charge of +5 the correction for the cell's size is 3.1 eV. It takes the charge as a point, and hasn't been tested here at so high a charge, so what rests on that state is less sure than usual.", "These further numbers aren't settled. Another state at a charge of 0 isn't counted, since some of the charge is in a band. If it is counted, then by HSE06's own states, at +5, +4, +3, +2, +1, 0, −1, −2 and −3, (+1/0) lies 1.01 eV inside the conduction band. The energy of so spread an electron depends on the cell. At its one k-point, the perfect crystal's lowest empty level lies 1.18 eV above the conduction-band bottom, and the electron gains up to 0.17 eV by exchange with itself.", "A shallow level's depth isn't the hybrid's own, since the model takes the mass and permittivity that the study in r²SCAN used. HSE06 often makes so wide a gap too narrow, by a few tenths of an eV or, in the widest, by over 2 eV, so levels may lie further from one edge or both than is given, and one just inside the true gap may be missed."], "on DD-RSH-CAM": ["Our DFT code then relaxed the perfect cell and ten of the defect's structures in DD-RSH-CAM, on the same lattice. The perfect cell's atoms moved by up to 0.01 Å, which gained 0.00 eV, and the defect's structures were given the same moves beforehand. The valence-band top and the gap of 5.89 eV are DD-RSH-CAM's by our DFT code for the crystal's own cell, whose atoms were relaxed likewise, but on a k-mesh and with its symmetry kept. That hardly changed the gap. DD-RSH-CAM's share of exact exchange falls from 100% at short range to 25% at long range, which is the inverse of the crystal's electronic permittivity, and is half way between at 0.3 Å.", "At each structure's end our DFT code searched for a lower electronic state, with the net spin free. The atoms were held in that search, so it can miss a state that is lower only once they have moved. For the states that count it found none more than 0.03 eV lower.", "With r²SCAN, VASP also relaxed the states that are stable or nearly so in a larger supercell, of 190 atoms whose images lie 13.3 Å apart, and corrected them likewise. That changed their energies by −0.28 eV at +5, +0.01 eV at +4, −0.09 eV at +3, −0.11 eV at +2 and −0.18 eV at +1. DD-RSH-CAM wasn't run in that cell, and its energies at those charges are given the same changes. Any other charge takes the change of the nearest one that was repeated.", "As the Fermi level rises through the gap, the defect's charge goes from +5 to +3, then +1, then −1. (+5/+3) lies 3.09 eV above the valence-band top and 2.80 eV below the conduction-band bottom. It takes more than one electron at once (negative U), and there the charge +4 lies 0.57 eV higher. (+3/+1) lies 4.44 eV above the valence-band top and 1.45 eV below the conduction-band bottom. It takes more than one electron at once (negative U), and there the charge +2 lies 0.82 eV higher. (+1/−1) lies 5.83 eV above the valence-band top and 0.06 eV below the conduction-band bottom. It takes more than one electron at once, but there the charge 0 lies 0.04 eV higher by a hydrogen-like estimate, so near that a negative U isn't shown.", "Counting from the valence-band top, the study from r²SCAN's energies, in HSE06's gap of 4.6 eV, has (+5/+3) at 2.15 eV; (+3/+1) at 3.51 eV; (+1/0) shallow, about 0.018 eV from the conduction-band bottom by a hydrogen-like model. That puts (+5/+3) 2.49 eV and (+3/+1) 1.13 eV below HSE06's conduction-band bottom.", "At a charge of −1, it has 1 O at 1.73 Å, and one O atom has moved 1.5 Å away from it. At a charge of +1, it has 3 O at 1.89 Å and 2 Ga at 2.27 Å, and 2 Ga atoms have moved 0.9 Å away from it. At a charge of +3, it has 3 O at 1.75 Å, and 2 Ga atoms have moved 1.4 to 1.6 Å away from it. At a charge of +5, it has 6 O at 1.77 to 1.98 Å, and one Ga atom has moved 2.9 Å away from it.", "At a charge of −3 it can rearrange, but the best such structure that was found misses being stable by 0.67 eV where it comes nearest: it has 4 Ga at 2.25 to 2.35 Å and 4 O at 2.52 to 2.71 Å, and one O atom has moved 1.4 Å away from it.", "The defect's own relaxation in DD-RSH-CAM gained 0.09 eV at +5, 0.11 eV at +4, 0.10 eV at +3, 0.08 eV at +2, 0.06 eV at +1, 0.08 eV at 0, 0.20 eV at −1, 0.12 eV at −2 and 0.15 eV at −3.", "At a charge of +5 the correction for the cell's size is 3.2 eV. It takes the charge as a point, and hasn't been tested here at so high a charge, so what rests on that state is less sure than usual.", "A charge of 0 came out stable in r²SCAN, and here its energy is only an estimate, so the level that skips it may be false.", "The level (+1/−1) lies so near the conduction-band bottom that the charge −1 may not be stable. In our tests on oxides of Zn, Cd or main-group metals, DD-RSH-CAM's gap was usually wider than the measured one, in nine of them by 0.7 eV on average. So this gap may be too wide, and levels may lie nearer one edge or both than is given."]}, "run_times": ["HSE06 single point, with a search for lower states, in our DFT code (80 atoms): 212 s on 8 vCPUs (AMD EPYC).", "HSE06 relaxation, with a search for lower states, in our DFT code, 11 runs (80 to 81 atoms): 111 to 4,506 s each on 8 vCPUs (AMD EPYC, Intel Xeon).", "HSE06 band edges of the host in our DFT code (10 atoms): 11 s on 16 vCPUs (AMD EPYC).", "HSE06 relaxation of the host's own cell in our DFT code (10 atoms): 19 s on 8 vCPUs (AMD EPYC).", "DD-RSH-CAM single point, with a search for lower states, in our DFT code (80 atoms): 341 s on 8 vCPUs (AMD EPYC).", "DD-RSH-CAM relaxation, with a search for lower states, in our DFT code, 11 runs (80 to 81 atoms): 235 to 6,702 s each on 8 vCPUs (AMD EPYC, Intel Xeon).", "DD-RSH-CAM band edges of the host in our DFT code (10 atoms): 16 s on 16 vCPUs (AMD EPYC).", "DD-RSH-CAM relaxation of the host's own cell in our DFT code (10 atoms): 51 s on 8 vCPUs (AMD EPYC).", "DD-RSH-CAM band edges of the host in our DFT code (10 atoms): 34 s on 8 vCPUs (AMD EPYC).", "HSE06 single point of a reference in our DFT code (2 atoms): 57 s on 8 vCPUs (AMD EPYC).", "r²SCAN single point, with a search for lower states, in our DFT code, 4 runs (80 to 81 atoms): 33 to 45 s each on 8 vCPUs (AMD EPYC).", "r²SCAN single point of a reference in our DFT code (2 atoms): 6 s on 8 vCPUs (AMD EPYC).", "G₀W₀ of the host in our DFT code (10 atoms): 5 s on 16 vCPUs (AMD EPYC).", "G₀W₀ of a doped supercell in our DFT code, 2 runs (81 atoms): 312 to 319 s each on 16 vCPUs (Intel Xeon)."]}